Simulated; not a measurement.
{"formula": "YBO2Se", "space_group": "Cmc2_1", "property": "point defect", "of": {"defect": "Se on O's site", "site": ["O", "4a", 0, 0.116, 0.5155]}, "method": {"name": "r²SCAN supercell at one k-point, searched from several starting structures in PBEsol, relaxed in VASP, given its energies by single points in our DFT code, corrected for its size, and set against HSE06's band edges", "program": "VASP 6.6.1 for the supercells' structures, with our DFT code for their energies, our DFT code for the band edges and the permittivity, and pydefect 0.10.1 for the correction", "known_error": "This sort of defect wasn't checked systematically, but donors' levels deeper than 0.1 eV were 0.4 eV from measured ones on average, and anion vacancies' 0.6 eV, and localised holes were up to 0.8 eV too deep; formation energies were 0.5 eV off for Schottky and Frenkel pairs, nearly all in halides, and a like calculation of neutral oxygen vacancies was 0.8 eV off. All those tests but the oxygen vacancies' had VASP's energies for the supercells, and not our DFT code's. The cells weren't relaxed again in our DFT code, which would usually change the energies only slightly. A capture's relaxation and emission peak are more sensitive to that."}, "notes": ["The remaining notes are on the crystal's structure and ground state.", "The gap in r²SCAN is typically 20 to 30% too narrow, by our tests."], "caution": "Some of these results are doubtful; see the notes after them.", "values": {"host_band_gap_eV": 3.28, "stable_charges": [2, 1, 0, -1], "transition_levels": [{"charges": "+2/+1", "above_valence_band_eV": null, "below_conduction_band_eV": null}, {"charges": "+1/0", "above_valence_band_eV": 0.7, "below_conduction_band_eV": 2.58, "kind": "hole localised at the defect"}, {"charges": "0/-1", "above_valence_band_eV": 3.07, "below_conduction_band_eV": 0.21}], "formation_energy_with_fermi_level_at_valence_band_top_eV": {"+2": null, "+1": 0.85, "0": 1.54, "-1": 4.62, "-2": 8.62}, "formation_energy_with_fermi_level_in_mid_gap_eV": 1.54, "growth_for_these_energies": {"favours_the_defect": "most", "chemical_potentials_from_elements_at_0_K_eV": {"Se": 0.0, "O": -3.4}, "in_equilibrium_with": ["solid Y₂Se₃ from the Materials Project", "solid YB₅O₉ from the Materials Project"]}, "opposite_growth": {"chemical_potentials_from_elements_at_0_K_eV": {"Se": 0.0, "O": -3.32}, "in_equilibrium_with": ["solid YBO₃ from the Materials Project"], "adds_to_formation_energy_eV": 0.08}, "unpaired_electrons": {"+2": null, "+1": 1, "0": 0, "-1": 1}, "capture_of_a_carrier": {"charge_before": 1, "captures": "electron", "zero_phonon_line_eV": 2.59, "relaxation_energy_eV": 1.06, "mean_phonon_energy_meV": 37, "huang_rhys_factor": 28.5, "classical_barrier_to_nonradiative_capture_eV": 0.54, "emission_peak_if_radiative_eV": 1.52, "emission_width_at_300_K_eV": 0.6}}, "structure": {"cell": {"a": 5.635, "b": 16.49, "c": 4.18}, "sites": [["Y", "4a", 0, 0.1805, 0], ["B", "4a", 0, 0.0403, 0.4118], ["O", "4a", 0, 0.0315, 0.0808], ["O", "4a", 0, 0.116, 0.5155], ["Se", "4a", 0, 0.31, 0.5076]], "relaxed_in": "r²SCAN", "starting_structure": "a calculated one from the Open Quantum Materials Database"}, "ground_state": {"method": "r²SCAN", "program": "our DFT code", "energy_above_hull_meV_per_atom": 0, "magnetic_order": "none"}, "notes_on_the_results": {"notes": ["Charges from +2 to −2 were calculated, in a supercell of 50 atoms whose images lie 9.7 Å apart. There, at one mean-value k-point, away from Γ, VASP relaxed 20 defect structures with PBEsol, and then, with r²SCAN, the best at each charge that the defect held. A relaxation stops, often at its first step in the second functional, once it is predicted to gain under 4 meV more in the first or 8 meV in the second, and that gain is counted. One that runs out of steps may have up to 50 meV left. The size correction (after Kumagai and Oba) uses a static permittivity of 6.2 to 11.4 by axis. Of two sites it is on the one that is lowest at a charge of 0, by 0.16 eV in PBEsol. Its other charges were started only there, and on another site its levels may differ.", "Aligned by the mean electrostatic potential, HSE06's valence-band top lies 0.30 eV below r²SCAN's, and its conduction-band bottom 0.21 eV above r²SCAN's, whose gap is 2.78 eV with the supercell's settings. Unless it is said below, a deep level stays put while those edges move, so its depth changes by that edge's shift.", "The formation energies and levels are from single points in our DFT code with r²SCAN, at the same k-point, on the structures that VASP relaxed: the perfect cell's and the defect's at charges of +2, +1, 0, −1 and −2, and also as the trapped hole distorts it. The elements' energies are our DFT code's too, as the chemical potentials are. The structures, the spins, the orbitals that decide which states count and the relaxation that follows a capture are VASP's. So are r²SCAN's own gap and band edges above.", "The level (+2/+1) isn't settled, since if the localised hole comes out too deep, it comes out too near the valence band. At the level (+1/0) the hole is localised on a pair of Se that were 3.35 Å apart. Its energy is taken from the orbital that it empties, in the distorted cell with that orbital filled, since r²SCAN would spread it out, and moves with the valence-band top from r²SCAN to HSE06.", "At a charge of 0, it has 1 B at 1.90 Å, where O had 1 B at 1.32 Å, and lies 1.2 Å off the site, and 2 O atoms have moved 0.7 to 0.8 Å off their sites. At a charge of −1, with one unpaired electron and 41% of the atoms' spin on one B, it has 1 B at 1.98 Å and 1 Y at 2.89 Å, where O had 1 B at 1.32 Å and 1 Y at 2.29 Å, and lies 1.6 Å off the site, and one O atom has moved 0.9 Å off its site. At a charge of +2, it has 1 B at 1.92 Å, where O had 1 B at 1.32 Å, and lies 2.8 Å off the site, and one B atom has moved 0.9 Å off its site. At a charge of +1 the defect has the localised hole. It is shared by two Se, which close from 3.35 to 2.97 Å and hold 39% and 31% of its orbital.", "At a charge of +1 the defect can capture an electron from the conduction-band bottom, which frees 2.59 eV. The atoms then move, by 6.2 amu^½ Å in mass-weighted distance, and give 1.06 eV to phonons, so the emission peaks at 1.52 eV. Of that relaxation, 0.27 eV is the correction for the cell's size, mostly for the ions' polarisation beyond it. The motion and its forces are only those within the cell. By the forces that set off that motion, the phonons' mean energy is 37 meV, and so the Huang–Rhys factor is 29. That makes the band 0.47 eV wide at half its height in the cold, and 0.60 eV at 300 K. The two states' parabolas cross 0.54 eV up, which is the classical barrier to capture without light. Any error in HSE06's gap passes into these energies. Stiff modes rule the phonons' mean energy, so the Huang–Rhys factor is a lower bound. In our tests in GaN, this method's emission peaks were 0.15 to 0.9 eV too low.", "O₂ is taken as no richer than at 1000 K and 1 bar, and all else is at 0 K. The supercell's shape and volume were held, and the strain around this Se reaches its images, so the formation energies may be too high or too low.", "At a charge of −2, where it isn't stable, the last carriers may be the band's own, which only so small a cell holds near the defect. At a charge of +2 it has moved so far that it is really an interstitial beside a vacancy. An electron that might trap itself beside it wasn't sought. Only the nearest neighbours are listed, so longer bonds may be left out. HSE06 often makes so wide a gap too narrow, by a few tenths of an eV or, in the widest, by over 2 eV, so levels may lie further from one edge or both than is given, and one just inside the true gap may be missed. The edges' error also passes into the formation energies of charged states, and of those with a shallow or localised carrier.", "With two or more holes, this defect may have a lower structure than the search found, since the atoms around it can then bond or move in more ways than were tried. So the values that this is likeliest to change aren't given, and the others are for the structures that were found."]}, "run_times": {"this_property": ["Our DFT code, r²SCAN single point (10 atoms, 48 k-points): 8 s on 4 vCPUs (AMD EPYC).", "Our DFT code, HSE06 single point with band energies (10 atoms, 48 k-points, bands at 2 k-points): 8.1 min on 16 vCPUs (AMD EPYC).", "Our DFT code, r²SCAN single point with band energies (10 atoms, 105 k-points, bands at 4 k-points): 11 s on 4 vCPUs (AMD EPYC).", "Our DFT code, r²SCAN DFPT Γ-point phonons, permittivity and Born charges with their ground state (10 atoms, 48 k-points, further k-points of its own for the field's response): 30 s on 16 vCPUs (AMD EPYC).", "pydefect, finite-size charge corrections, 28 runs: 2 to 9 s each on 4 vCPUs, summing to 89 s.", "Our DFT code, r²SCAN single point, 7 runs (50 atoms, 1 k-point): from 14 s to 38 s (spin-polarised, charged cell) on 4 vCPUs (Intel Xeon), summing to 2.6 min.", "Our DFT code, r²SCAN single point with band energies (10 atoms, 105 k-points, bands at 15 k-points): 2.1 min on 4 vCPUs (Intel Xeon).", "Its runs, timed or not, include those on the perfect crystal, and any on an element, but not those behind its hull of competing phases."]}}